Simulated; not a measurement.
{"formula": "La3Ga8Al3", "space_group": "Immm", "property": "orbital make-up of the electronic states", "method": {"name": "r²SCAN, with Löwdin's projections of the states", "program": "our DFT code", "known_error": "In our tests on 61 crystals, our DFT code and VASP agreed within 0.05 eV on a centre and 1 point on a share nine times in ten, but another choice of orbitals often changes a share by 10 to 60% of itself, and typically moves a centre by 0.1 eV, or by 0.3 for an early metal's d and 0.7 for a metal's p."}, "notes": ["Our DFT code projects the states on free atoms' orbitals, made orthogonal by Löwdin's method, and our own script averages over energy, so counts and shares are approximate.", "A shell's centre is the mean energy of the middle 80% of its filled states, over all its element's atoms, and its marks are the means around their 10% and 90% points. Its count includes its share of the bonds, so a formally empty shell has one too.", "Energies are from the Fermi level, and states are counted down to −12 eV, or −17 for La 5d, Ga 4s, Ga 4p and Al 3p. A shell may have gaps between its marks, so its centre is a mean and needn't be a level. Weight in a distant band can pull a mark far out, and the centre too.", "Densities of states are of both spins, and are converged to about 5%, except beside narrow peaks and in dips. Those at the Fermi level are averaged over about 0.1 eV, so beside a steep edge they take in its tail.", "The rest of the states lies in shells that aren't named, such as most elements' outer s, or in no orbital, as between the atoms. Most metals' empty p shells aren't projected on, so their neighbours' counts and shares take in part of that weight.", "The d shell of La is wide enough to take in part of the neighbours' states, so its weight in the filled states and at the Fermi level can be too high.", "The f shell of La is empty in the free atom, so its count is mixed in from other states, and its weight in the filled states and at the Fermi level depends much on the projection."], "structure": {"cell": {"a": 4.348, "b": 9.934, "c": 13.181}, "sites": [["La", "2a", 0, 0, 0], ["La", "4i", 0, 0, 0.3153], ["Ga", "8l", 0, 0.2745, 0.1387], ["Ga", "8l", 0, 0.3683, 0.3351], ["Al", "2d", 0.5, 0, 0.5], ["Al", "4h", 0, 0.2175, 0.5]], "relaxed_in": "r²SCAN", "starting_structure": "a calculated one from the Alexandria database"}, "values": {"filled_shells": {"La 5d": {"electrons_per_atom": 2.3, "centre_eV": -2.67, "lower_mark_eV": -7.3, "upper_mark_eV": -0.6}, "La 4f": {"electrons_per_atom": 0.2, "centre_eV": -1.67, "lower_mark_eV": -4.9, "upper_mark_eV": -0.2}, "Ga 4s": {"electrons_per_atom": 1.0, "centre_eV": -6.78, "lower_mark_eV": -9.7, "upper_mark_eV": -2.4}, "Ga 4p": {"electrons_per_atom": 2.0, "centre_eV": -3.49, "lower_mark_eV": -7.9, "upper_mark_eV": -1.0}, "Al 3p": {"electrons_per_atom": 1.9, "centre_eV": -3.71, "lower_mark_eV": -8.3, "upper_mark_eV": -1.0}}, "states_at_the_fermi_level_per_eV_per_atom": 0.27, "mean_states_per_eV_per_atom_in_ranges_from_the_fermi_level": {"−1.5 to 0 eV": 0.35, "−0.3 to 0 eV": 0.28, "0 to 0.3 eV": 0.35, "0 to 1.5 eV": 0.55}, "shares_at_the_fermi_level_percent": {"Ga 4p": 33, "La 5d": 26, "Al 3p": 11, "Ga 4s": 11, "La 4f": 8, "the rest": 11}, "states_at_the_fermi_level_per_eV_per_atom_of_its_element": {"La 5d": 0.33, "La 4f": 0.1, "Ga 4s": 0.051, "Ga 4p": 0.16, "Al 3p": 0.14}}, "ground_state": {"method": "r²SCAN", "program": "our DFT code", "energy_above_hull_meV_per_atom": 44, "magnetic_order": "none"}, "notes_on_the_results": {"notes": ["Within 1.5 eV of the Fermi level the density of states, per eV and atom and averaged over about 0.1 eV, is highest (0.76) at the upper end of that range. Within 1.5 eV of the Fermi level it is lowest (0.26) at −0.35 eV."]}, "run_times": {"this_property": ["Our DFT code, r²SCAN single point with density of states (14 atoms, 9×9×9 k-mesh, 17×17×17 k-mesh for the density of states): 1.9 min on 16 vCPUs (AMD EPYC)."]}}